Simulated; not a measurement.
{"formula": "K2CeCl8", "space_group": "C2/m", "property": "electric field gradients and quadrupole couplings", "method": {"name": "r²SCAN+rVV10", "program": "dft", "known_error": "In our tests on 74 crystals, 83 quadrupole couplings of various elements lay typically 10% from the measured ones, and within 25% four times in five, though small ones can be far off."}, "notes": ["The gradients are for atoms at rest. Vzz is the tensor's principal value of largest size. A coupling is the size of eQVzz/h, for the isotope's tabulated quadrupole moment Q (Stone, IAEA, INDC(NDS)-0833, 2021). A site's number counts its element's sites in the structure's order.", "Spin–orbit coupling is left out, which can move the gradients at and beside Ce. In our tests it moved some heavy elements' by next to nothing, and Bi's in Bi₂Se₃ by over half.", "The remaining notes are on the crystal's structure and ground state.", "The gap of a halide in r²SCAN+rVV10 is typically 25 to 35% too narrow, by our tests."], "values": {"sites": {"K": {"Vzz_1e21_V_per_m2": 1.36, "asymmetry": 0.31, "isotope": "39K", "quadrupole_coupling_size_MHz": 1.98, "highest_NQR_line_MHz": 1.0}, "Ce": {"Vzz_1e21_V_per_m2": 3.68, "asymmetry": 0.67}, "Cl1": {"Vzz_1e21_V_per_m2": -4.56, "asymmetry": 0.51, "Vzz_axis": "along b", "isotope": "35Cl", "quadrupole_coupling_size_MHz": 9.01, "highest_NQR_line_MHz": 4.7}, "Cl2": {"Vzz_1e21_V_per_m2": 52.3, "asymmetry": 0.08, "Vzz_axis": "towards a neighbouring Cl", "isotope": "35Cl", "quadrupole_coupling_size_MHz": 103, "highest_NQR_line_MHz": 51.7}, "Cl3": {"Vzz_1e21_V_per_m2": 4.12, "asymmetry": 0.34, "Vzz_axis": "towards a neighbouring Ce", "isotope": "35Cl", "quadrupole_coupling_size_MHz": 8.13, "highest_NQR_line_MHz": 4.15}}}, "structure": {"cell": {"a": 11.24, "b": 9.077, "c": 7.869, "beta": 115.58}, "sites": [["K", "4i", 0.2648, 0, 0.6207], ["Ce", "2a", 0, 0, 0], ["Cl", "4i", 0.2286, 0, 0.9836], ["Cl", "4i", 0.4248, 0, 0.3658], ["Cl", "8j", 0.0889, 0.197, 0.2714]], "relaxed_in": "r²SCAN+rVV10", "starting_structure": "a calculated one from the Alexandria database"}, "ground_state": {"method": "r²SCAN+rVV10", "program": "dft", "energy_above_hull_meV_per_atom": 39, "magnetic_order": "none"}, "notes_on_the_results": {"notes": ["By Löwdin's projections, Cl1's p orbital along the axis of Vzz holds 1.87 electrons, and the two across it 1.78 each on average; Cl2's p orbital along the axis of Vzz holds 1.11 electrons, and the two across it 1.98 each on average; Cl3's p orbital along the axis of Vzz holds 1.75 electrons, and the two across it 1.87 each on average. These counts move charge from anions to cations, so they compare only between sites with like neighbours, and to about 0.03 electron. In our tests such counts followed large changes of a gradient, but not always those of about 10%."]}, "run_times": {"this_property": ["r²SCAN+rVV10 single point with electric field gradients (11 atoms, 100 k-points): 21 s on 16 vCPUs (Intel Xeon).", "r²SCAN+rVV10 single point (11 atoms, 100 k-points): 21 s on 16 vCPUs (Intel Xeon).", "Together these used 11 vCPU-minutes."]}}